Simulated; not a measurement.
{"formula": "K2TlPaTe4", "space_group": "P2/m", "property": "spin–orbit splittings at the band edges", "method": {"name": "r²SCAN with spin–orbit coupling", "program": "dft", "known_error": "In our tests on 11 semiconductors with no atom heavier than tellurium, r²SCAN's split-off energies were typically 5% under the measured ones (in Carrier and Wei, arXiv:cond-mat/0403409), while its gaps are usually too narrow, and its spin splittings have had only one test against measurement (Sakano et al., arXiv:1205.3005)."}, "notes": ["The bands, and so the gap, were made self-consistent with spin–orbit coupling, with no atom moved.", "The crystal has an inversion, which with time reversal keeps every level twofold, so no band's spins are split.", "Coordinates of k are in the reciprocal axes of the conventional cell.", "The remaining notes are on the crystal's structure and ground state.", "Few compounds of Pa have been made, so a missing competing phase is likelier than usual.", "The ground state's two gaps alone don't show whether spin–orbit coupling has inverted the bands.", "Without spin–orbit coupling, a narrow gap in r²SCAN+rVV10 of a compound of Sb, Te, Hg or Tl can be too wide as well as too narrow.", "With spin–orbit coupling a gap in r²SCAN+rVV10 is usually too narrow, unless the bands are inverted, so it needn't be nearer the real one than the gap without."], "caution": "Some of these results are doubtful; see the notes after them.", "values": {"r²SCAN_gap_without_the_coupling_eV": 0.54, "r²SCAN_gap_with_the_coupling_eV": 0.3, "valence_top_at": "zone-boundary point k = (0, 0, 0.5)", "conduction_bottom_at": "zone-boundary point k = (0, 0.5, 0.5)", "valence_spin_splitting_meV": 0, "valence_spin_splitting_coefficient_α_eV_Å": 0, "conduction_spin_splitting_meV": 0, "conduction_spin_splitting_coefficient_α_eV_Å": 0}, "structure": {"cell": {"a": 8.23, "b": 4.587, "c": 8.335, "beta": 107.46}, "sites": [["K", "1a", 0, 0, 0], ["K", "1f", 0, 0.5, 0.5], ["Tl", "1e", 0.5, 0.5, 0], ["Pa", "1g", 0.5, 0, 0.5], ["Te", "2m", 0.2861, 0, 0.7244], ["Te", "2n", 0.2925, 0.5, 0.287]], "relaxed_in": "r²SCAN+rVV10", "starting_structure": "a calculated one from the Alexandria database"}, "ground_state": {"method": "r²SCAN+rVV10", "program": "dft", "energy_above_hull_meV_per_atom": 13, "magnetic_order": "none"}, "notes_on_the_results": {"notes": ["In so narrow a gap the coupling may have inverted the bands, which this calculation doesn't check.", "Without the coupling, neither edge is a threefold level that lies clear of the other bands, so no split-off energy is given."]}, "run_times": {"this_property": ["r²SCAN single point, 2 runs (8 atoms): 10 s (32 k-points) and 21 s (120 k-points) on 4 vCPUs (Intel Xeon).", "r²SCAN single point with band energies (8 atoms, 80 k-points, bands at 139 k-points): 14 s on 16 vCPUs (Intel Xeon).", "r²SCAN single point with band energies (8 atoms, 80 k-points, bands at 21 k-points): 20 s on 4 vCPUs (Intel Xeon).", "r²SCAN+SOC single point with band energies (8 atoms, 54 k-points, with a search for the band edges over many further k-points): 15 s on 16 vCPUs (Intel Xeon).", "Together these used 11 vCPU-minutes."]}}